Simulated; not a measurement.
{"formula": "Ba2MgTeO6", "space_group": "Fm-3m", "property": "electric field gradients and quadrupole couplings", "method": {"name": "r²SCAN", "program": "dft", "known_error": "In our tests on 74 crystals, 83 quadrupole couplings of various elements lay typically 10% from the measured ones, and within 25% four times in five, though small ones can be far off."}, "notes": ["The gradients are for atoms at rest. Vzz is the tensor's principal value of largest size. A coupling is the size of eQVzz/h, for the isotope's tabulated quadrupole moment Q (Stone, IAEA, INDC(NDS)-0833, 2021).", "Spin–orbit coupling is left out, which can move the gradients at and beside Te. In our tests it moved some heavy elements' by next to nothing, and Bi's in Bi₂Se₃ by over half.", "The remaining notes are on the crystal's structure and ground state.", "The gap in r²SCAN is typically 20 to 30% too narrow, by our tests."], "structure": {"cell": {"a": 8.138}, "sites": [["Ba", "8c", 0.25, 0.25, 0.25], ["Mg", "4a", 0, 0, 0], ["Te", "4b", 0.5, 0.5, 0.5], ["O", "24e", 0.2617, 0, 0]], "relaxed_in": "r²SCAN", "starting_structure": "a calculated one from the Materials Cloud three-dimensional crystals database, as copied in the data set Massive Atomic Diversity"}, "values": {"sites": {"Ba": {"Vzz_1e21_V_per_m2": 0.0}, "Mg": {"Vzz_1e21_V_per_m2": 0.0}, "Te": {"Vzz_1e21_V_per_m2": 0.0}, "O": {"Vzz_1e21_V_per_m2": 11.5, "asymmetry": 0.0, "Vzz_axis": "along ⟨100⟩ (along its bonds to Mg and Te)", "isotope": "17O", "quadrupole_coupling_size_MHz": 7.13, "highest_NQR_line_MHz": 2.14}}}, "ground_state": {"method": "r²SCAN", "program": "dft", "energy_above_hull_meV_per_atom": 0, "magnetic_order": "none"}, "notes_on_the_results": {"notes": ["By Löwdin's projections, O's p orbital along the axis of Vzz holds 1.53 electrons, and the two across it 1.79 each on average. These counts move charge from anions to cations, so they compare only between sites with like neighbours, and to about 0.03 electron. They can explain a change of tens of percent in a gradient, but no smaller one."]}, "run_times": {"this_property": ["r²SCAN single point with electric field gradients (10 atoms, 7×7×7 k-mesh): 3 s on 4 vCPUs (AMD EPYC).", "r²SCAN single point (10 atoms, 7×7×7 k-mesh): 3 s on 4 vCPUs (AMD EPYC).", "Together these used 24 vCPU-seconds."]}}